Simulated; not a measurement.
{"formula": "Rb3Bi2NpSe6", "space_group": "C2/m", "property": "relaxed structure and formation energy", "method": {"name": "r²SCAN+rVV10", "program": "dft", "known_error": "On compounds of Pa to Cm in our tests, with or without rVV10, it missed over 50 measured formation enthalpies by 0.07 to 0.08 eV per atom and 147 volumes by 2.2% on average."}, "notes": ["A learned potential took the relaxation's first steps, and DFT finished it. No distortion of lower symmetry was looked for, except any that an order of spins or orbitals brings, so the crystal may be unstable against one.", "The values with spin–orbit coupling rest on a further run, with no atom moved and the spins started along c. All the others leave it out. With Pa to Cm we haven't tested the coupling's effect on the formation energy against measurement, and it can differ much between functionals and between programs.", "The hull is built from a list of measured and predicted phases of these elements, in the same method. Most of those were relaxed by a learned potential and then loosely by DFT, which in a few left the potential's cell as it was.", "In our tests the cohesive energies of Th to Cm missed by up to 1 eV per atom.", "Without spin–orbit coupling, which lowers free atoms of Tl, Pb, Bi and Po, the cohesive energy is too high.", "A label such as Rb1 counts that element's sites, in the structure's order.", "The formation energy is relative to bcc Rb, rhombohedral Bi, α-Np and trigonal Se.", "Our list of phases has no other structure of this formula, so none was compared.", "A partly filled 5f shell has several states in r²SCAN, and a calculation can end in one that is up to 0.1 eV per atom above the lowest, with another gap and another ranking of the magnetic orders.", "The moments on neptunium are the spins alone, without the orbital moment, which opposes the spin and is usually as large or larger. The real moments on neptunium, and their order, may be quite different, or they may vanish.", "Neptunium has no stable isotope, so this crystal is radioactive.", "Its band edges weren't searched for again with spin–orbit coupling, so its gap with that may be too wide. Its two gaps alone don't show whether spin–orbit coupling has inverted the bands.", "With spin–orbit coupling a gap in r²SCAN+rVV10 is usually too narrow, unless the bands are inverted, so it needn't be nearer the real one than the gap without.", "r²SCAN+rVV10 can choose the wrong magnetic order, or give one to a crystal that really has none."], "structure": {"cell": {"a": 7.452, "b": 12.906, "c": 8.309, "beta": 107.39}, "sites": [["Rb", "2a", 0, 0, 0], ["Rb", "4g", 0, 0.3328, 0], ["Bi", "4h", 0, 0.1666, 0.5], ["Np", "2d", 0, 0.5, 0.5], ["Se", "4i", 0.2351, 0, 0.7046], ["Se", "8j", 0.2347, 0.3335, 0.7044]], "relaxed_in": "r²SCAN+rVV10", "before_relaxation": {"source": "a calculated one from the Alexandria database", "space_group": "C2/m", "cell": {"a": 7.547, "b": 13.072, "c": 8.398, "beta": 107.4}, "sites": [["Rb", "2a", 0, 0, 0], ["Rb", "4g", 0, 0.3314, 0], ["Bi", "4h", 0, 0.1663, 0.5], ["Np", "2d", 0, 0.5, 0.5], ["Se", "4i", 0.238, 0, 0.7013], ["Se", "8j", 0.2312, 0.3355, 0.7005]]}}, "values": {"formation_energy_eV_per_atom": -1.211, "energy_above_hull_meV_per_atom": 0, "cohesive_energy_eV_per_atom": 3.6, "band_gap_eV": 1.19, "gap_is_direct": false, "least_direct_gap_eV": 1.22, "density_g_per_cm3": 6.03, "volume_Å3_per_atom": 31.77, "magnetic_order": "antiferromagnetic", "kind_of_order_is_decided_in_this_method": true, "net_moment_μB_per_formula_unit": 0.0, "formation_energy_with_spin_orbit_eV_per_atom": -1.142, "band_gap_with_spin_orbit_eV": 0.46, "dimensions_of_bonding": 3, "is_polar": false, "nearest_neighbours_Å": {"Np–Se": 2.96, "Bi–Se": 2.97, "Rb–Se": 3.41}, "neighbours": {"Rb1": "6 Se (4 at 3.41 and 2 at 3.42 Å) [RbSe₆ octahedron, angles 78 to 102°]", "Rb2": "6 Se (4 at 3.41 and 2 at 3.42 Å) [RbSe₆ octahedron, angles 78 to 102°]", "Bi": "6 Se at 2.97 Å [BiSe₆ octahedron, angles 87 to 93°]", "Np": "6 Se at 2.96 Å [NpSe₆ octahedron]", "Se1": "1 Np at 2.96 Å, 2 Bi at 2.97 Å and 3 Rb at 3.42 Å", "Se2": "1 Np at 2.96 Å, 2 Bi at 2.97 Å and 3 Rb at 3.41 Å"}, "lowest_mixture_of_other_formulas": [{"formula": "RbBiSe2", "space_group": "R-3m", "share_of_atoms": 0.667, "formation_energy_eV_per_atom": -0.917, "structure_is_by_analogy": true}, {"formula": "RbNpSe2", "space_group": "R-3m", "share_of_atoms": 0.333, "formation_energy_eV_per_atom": -1.794, "structure_is_from": "Alexandria"}], "energy_above_that_mixture_meV_per_atom": -2}, "notes_on_the_results": {"notes": ["Through its 6 Se, Bi shares edges with 3 Bi and 3 Np. Through its 6 Se, Np shares edges with 6 Bi. That count leaves out Rb.", "Its gap is called direct or indirect in the zone of the magnetic cell, which is twice as large as the crystal's primitive cell and folds its bands. r²SCAN puts the filled 5f levels of neptunium too high and the empty ones too low, so the real gap may be much wider than r²SCAN's."]}, "run_times": {"relaxation_and_ground_state": ["The learned potential PET-OMat, first guess at the structure, which DFT may not use (12 atoms): 10 s on 4 vCPUs (AMD EPYC).", "r²SCAN+rVV10 single point, 7 runs (12 atoms, spin-polarised): from 70 s (24 k-points, light settings) to 2.6 min (3×3×3 k-mesh) on 4 vCPUs (Intel Xeon), summing to 11 min.", "r²SCAN+rVV10 single point, 8 runs (spin-polarised): from 26 s to 3.0 min (both of those: 24 atoms, 12 k-points, light settings) on 16 vCPUs, summing to 11 min.", "r²SCAN+rVV10 single point (24 atoms, 64 k-points, spin-polarised): 3.3 min on 32 vCPUs (AMD EPYC).", "r²SCAN+rVV10 relaxation, with its SCF unconverged (12 atoms, 48 k-points, spin-polarised, 4 steps): 7.0 min on 16 vCPUs (Intel Xeon).", "r²SCAN+rVV10 relaxation (12 atoms, 48 k-points, spin-polarised, 6 steps): 14 min on 16 vCPUs (Intel Xeon).", "r²SCAN+rVV10 single point with band energies, 3 runs (24 atoms, spin-polarised): from 41 s (12 k-points, bands at 12 k-points) to 6.9 min (64 k-points, bands at 88 k-points) on 16 vCPUs, summing to 13 min.", "r²SCAN+rVV10+SOC single point with band energies (24 atoms, 12 k-points, bands at 12 k-points): 17 min on 16 vCPUs (Intel Xeon).", "Together these used 19 vCPU-hours."]}}